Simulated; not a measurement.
{"formula": "TiNb14Cr", "space_group": "Cmmm", "property": "relaxed structure and formation energy", "method": {"name": "r²SCAN", "program": "dft", "known_error": "On magnetic metals in our tests, it missed measured formation enthalpies by 0.08 eV per atom and volumes by 2% on average. Its competing phases and elements may have used any of our builds. Put on one zero, their energies agreed within 0.13 meV per atom in nine of ten, but about one magnetic run in fifty ended in another state."}, "notes": ["A learned potential took the relaxation's first steps, and DFT finished it. No distortion of lower symmetry was looked for, except any that an order of spins or orbitals brings, so the crystal may be unstable against one.", "The hull is built from a list of measured and predicted phases of these elements, in the same method. Most of those were relaxed by a learned potential and then loosely by DFT, which in a few left the potential's cell as it was.", "In our tests the cohesive energies of 22 transition metals missed by 0.4 eV per atom on average, and a compound carries its elements' errors in proportion.", "The states at the Fermi level are averaged over about 0.1 eV.", "A label such as Nb1 counts that element's sites, in the structure's order.", "The formation energy is relative to ω-Ti (lower in r²SCAN than its usual form), bcc Nb and antiferromagnetic bcc Cr.", "Our list of phases has no other structure of this formula, so none was compared.", "r²SCAN puts the magnetic metals Cr, Fe and Co too low in energy beside many of their compounds, so one that has been made can seem unstable, most of all where that element is among its competing phases. In our tests, the formation energies of CoSb, Co₂P, Zr₂Co, HfCo₂, FeGe, FeSi and Cr₃Si lay about 0.1 to 0.2 eV per atom above measured ones, but those of Pt's alloys with Cr or Fe (CrPt₃, FePt, FePt₃ and Fe₃Pt) lay about as far below.", "r²SCAN can give a metal moments that are too large, or that the real one lacks, and can choose the wrong order."], "structure": {"cell": {"a": 6.6, "b": 9.248, "c": 9.293}, "sites": [["Ti", "2a", 0, 0, 0], ["Nb", "2c", 0.5, 0, 0.5], ["Nb", "2d", 0, 0, 0.5], ["Nb", "4e", 0.25, 0.25, 0], ["Nb", "4f", 0.25, 0.25, 0.5], ["Nb", "8n", 0, 0.2491, 0.2439], ["Nb", "8o", 0.2514, 0, 0.2473], ["Cr", "2b", 0.5, 0, 0]], "relaxed_in": "r²SCAN", "before_relaxation": {"source": "a guess, made by putting other elements into a known structure and scaling its cell", "space_group": "Cmmm", "cell": {"a": 6.544, "b": 9.268, "c": 9.258}, "sites": [["Ti", "2a", 0, 0, 0], ["Nb", "2c", 0.5, 0, 0.5], ["Nb", "2d", 0, 0, 0.5], ["Nb", "4e", 0.25, 0.25, 0], ["Nb", "4f", 0.25, 0.25, 0.5], ["Nb", "8n", 0, 0.2457, 0.247], ["Nb", "8o", 0.2569, 0, 0.2444], ["Cr", "2b", 0.5, 0, 0]]}}, "values": {"formation_energy_eV_per_atom": 0.041, "energy_above_hull_meV_per_atom": 41, "cohesive_energy_eV_per_atom": 6.1, "band_gap_eV": 0.0, "states_at_fermi_level_per_eV_per_atom": 1.18, "unenhanced_sommerfeld_coefficient_mJ_per_K2_per_mol_of_atoms": 2.79, "density_g_per_cm3": 8.2, "volume_Å3_per_atom": 17.73, "magnetic_order": "ferrimagnetic", "kind_of_order_is_decided_in_this_method": true, "net_moment_μB_per_formula_unit": 0.39, "dimensions_of_bonding": 3, "is_polar": false, "nearest_neighbours_Å": {"Nb–Nb": 2.8, "Nb–Cr": 2.82, "Ti–Nb": 2.83}, "neighbours": {"Ti": "12 Nb (4 at 2.83, 4 at 2.84 and 4 at 3.23 Å) and 2 Cr at 3.30 Å", "Nb1, Nb2 and Nb4": "14 Nb (8 at 2.84 to 2.90 and 6 at 3.30 to 3.32 Å)", "Nb3": "10 Nb (4 at 2.80, 4 at 3.26 and 2 at 3.30 Å), 2 Ti at 2.84 Å and 2 Cr at 2.84 Å", "Nb5": "12 Nb (8 at 2.80 to 2.90 and 4 at 3.30 to 3.32 Å), 1 Ti at 3.23 Å and 1 Cr at 3.24 Å", "Nb6": "1 Cr at 2.82 Å, 1 Ti at 2.83 Å and 12 Nb (6 at 2.84 to 2.88 and 6 at 3.26 to 3.32 Å)", "Cr": "12 Nb (4 at 2.82, 4 at 2.84 and 4 at 3.24 Å) and 2 Ti at 3.30 Å"}, "lowest_mixture_of_other_formulas": [{"formula": "Nb", "share_of_atoms": 0.875}, {"formula": "Cr", "share_of_atoms": 0.062}, {"formula": "Ti", "share_of_atoms": 0.062}], "energy_above_that_mixture_meV_per_atom": 41}, "run_times": {"relaxation_and_ground_state": ["The learned potential PET-OMat, first guess at the structure, which DFT may not use (16 atoms): 8 s on 4 vCPUs (Intel Xeon).", "r²SCAN single point (16 atoms, 32 k-points, spin-polarised): 40 s on 4 vCPUs (AMD EPYC).", "r²SCAN single point (16 atoms, 108 k-points, spin-polarised, light settings): 23 s on 16 vCPUs (AMD EPYC).", "r²SCAN relaxation, 2 runs (16 atoms, spin-polarised): 56 s (800 k-points, 4 steps) and 62 s (144 k-points, 8 steps) on 16 vCPUs.", "r²SCAN single point (16 atoms, 108 k-points, light settings): 9 s on 4 vCPUs (AMD EPYC).", "r²SCAN single point, 12 runs (spin-polarised): from 8 s (16 atoms, 144 k-points, light settings) to 2.6 min (32 atoms, 400 k-points) on 16 vCPUs, summing to 8.2 min.", "r²SCAN single point with band energies (16 atoms, 800 k-points, bands at 140 k-points, spin-polarised): 1.9 min on 16 vCPUs (Intel Xeon).", "Together these used 3.4 vCPU-hours."]}}